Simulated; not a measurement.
{"formula": "MnGaNbO6", "space_group": "P4_2nm", "property": "effective masses", "method": {"name": "r²SCAN+U without spin–orbit coupling or phonons, as the bare bands' conductivity masses, averaged over each edge's carriers at 300 K", "program": "The DFT code and BoltzTraP2 26.3.1", "known_error": "We have no test on magnets, whose masses depend strongly on the functional and the U."}, "notes": ["A carrier's mass is the harmonic mean over directions.", "The distance to the next band is the least at one k-point, among the states within 0.1 eV of the edge.", "The moments are held in their order, which a real crystal may have lost at 300 K. Another order, even of nearly the same energy, can halve or double a heavy mass.", "These masses can depend strongly on the U, and with the same U two codes differed by a quarter in one of our tests. Real carriers in such a crystal may hop as small polarons, which are left out.", "The remaining notes are on the crystal's structure and ground state.", "In our tests on oxides, the gap in r²SCAN with a U missed measured ones by 0.5 eV on average, and was about as often too wide as too narrow.", "r²SCAN+U can choose the wrong magnetic order, or give one to a crystal that really has none."], "caution": "Some of these results are doubtful; see the notes after them.", "structure": {"cell": {"a": 4.569, "c": 8.895}, "sites": [["Mn", "2a", 0, 0, 0], ["Ga", "2a", 0, 0, 0.3318], ["Nb", "2a", 0, 0, 0.665], ["O", "4c", 0.1907, 0.1907, 0.1615], ["O", "4c", 0.1932, 0.1932, 0.8375], ["O", "4c", 0.2046, 0.2046, 0.5011]], "relaxed_in": "r²SCAN+U (U = 1.7 eV on Mn)", "starting_structure": "a calculated one from the Alexandria database"}, "values": {"electron_mass_mₑ": 1.0, "electron_masses_by_direction_mₑ": {"in the ab plane": 0.84, "along c": 1.7}, "electron_density_of_states_mass_mₑ": 0.99, "effective_density_of_conduction_states_at_300_K_per_cm3": 2.5e+19, "distance_to_the_next_conduction_band_of_its_spin_eV": 0.34, "hole_mass_mₑ": 1.7, "hole_masses_by_direction_mₑ": {"in the ab plane": 1.6, "along c": 2.0}, "hole_density_of_states_mass_mₑ": 1.7, "effective_density_of_valence_states_at_300_K_per_cm3": 5.7e+19, "distance_to_the_next_valence_band_of_its_spin_eV": 0.35}, "ground_state": {"method": "r²SCAN+U", "program": "dft", "energy_above_hull_meV_per_atom": 33, "magnetic_order": "antiferromagnetic"}, "notes_on_the_results": {"notes": ["The gap of these bands, 1.34 eV, is well under HSE06's, 2.41, but HSE06 can overstate the gaps of such compounds, so either may be the nearer.", "The magnetic cell is twice as large as the crystal's primitive cell. That folds the bands, so the next band can be the same one, brought from another wavevector."]}, "run_times": {"this_property": ["r²SCAN+U single point with band energies, 7 runs (36 atoms, 128 k-points, spin-polarised): from 25 s (bands at 1 k-point) to 6.2 min (bands at 320 k-points) on 16 vCPUs, summing to 15 min.", "BoltzTraP2, band interpolation and Boltzmann transport (36 atoms, 8 bands, 177 irreducible k-points): 7 s on 4 vCPUs (AMD EPYC).", "Together these used 4.1 vCPU-hours."]}}